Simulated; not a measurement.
{"formula": "BaIr2", "space_group": "P6/mmm", "property": "relaxed structure and formation energy", "method": {"name": "r²SCAN", "program": "dft", "known_error": "On alloys and other crystals with few anions or none in our tests, it missed measured formation enthalpies by 0.05 eV per atom and volumes by 1.5% on average. Its competing phases and elements may have used any of our builds. Put on one zero, their energies agreed within 0.13 meV per atom in nine of ten, but about one magnetic run in fifty ended in another state."}, "notes": ["A learned potential took the relaxation's first steps, and DFT finished it. No distortion of lower symmetry was looked for, except any that an order of spins or orbitals brings, so the crystal may be unstable against one.", "The values with spin–orbit coupling rest on a further run, with no atom moved. All the others leave it out.", "The hull is built from a list of measured and predicted phases of these elements, in the same method. Most of those were relaxed by a learned potential and then loosely by DFT, which in a few left the potential's cell as it was.", "In our tests the cohesive energies of 22 transition metals missed by 0.4 eV per atom on average, and a compound carries its elements' errors in proportion.", "The states at the Fermi level are averaged over about 0.1 eV.", "The formation energy is relative to bcc Ba and fcc Ir."], "caution": "Some of these results are doubtful; see the notes after them.", "structure": {"cell": {"a": 4.232, "c": 5.011}, "sites": [["Ba", "1a", 0, 0, 0], ["Ir", "2d", "1/3", "2/3", 0.5]], "relaxed_in": "r²SCAN", "before_relaxation": {"source": "a calculated one from the Alexandria database", "space_group": "P6/mmm", "cell": {"a": 4.268, "c": 5.02}, "sites": [["Ba", "1a", 0, 0, 0], ["Ir", "2d", "1/3", "2/3", 0.5]]}}, "values": {"formation_energy_eV_per_atom": -0.164, "energy_above_hull_meV_per_atom": 198, "cohesive_energy_eV_per_atom": 5.59, "band_gap_eV": 0.0, "states_at_fermi_level_per_eV_per_atom": 1.01, "unenhanced_sommerfeld_coefficient_mJ_per_K2_per_mol_of_atoms": 2.38, "density_g_per_cm3": 11.15, "volume_Å3_per_atom": 25.91, "magnetic_order": "none", "kind_of_order_is_decided_in_this_method": false, "list_of_orders": [{"order": "spins opposed in 1/3 of the Ir–Ir pairs at 2.45 Å and none at 4.99 Å (0.2 μB on Ir)", "energy_meV_per_magnetic_atom": -7.4}, {"order": "spins opposed in 1/3 of the Ir–Ir pairs at 2.45 Å and half at 4.99 Å (0.2 μB on Ir)", "energy_meV_per_magnetic_atom": -7.2}, {"order": "spins opposed in 1/3 of the Ir–Ir pairs at 2.45 Å and all at 4.99 Å (0.2 μB on Ir)", "energy_meV_per_magnetic_atom": -4.8}, {"order": "spins opposed in none of the Ir–Ir pairs at 2.45 Å and all at 4.99 Å (0.5 μB on Ir)", "energy_meV_per_magnetic_atom": -0.3}, {"order": "parallel spins (0.4 μB on Ir)", "energy_meV_per_magnetic_atom": 0}], "formation_energy_with_spin_orbit_eV_per_atom": -0.166, "band_gap_with_spin_orbit_eV": 0.0, "states_at_fermi_level_with_spin_orbit_per_eV_per_atom": 1.03, "dimensions_of_bonding": 3, "is_polar": false, "nearest_neighbours_Å": {"Ir–Ir": 2.44, "Ba–Ir": 3.5}, "neighbours": {"Ba": "12 Ir at 3.50 Å and 6 Ba at 4.23 Å", "Ir": "3 Ir at 2.44 Å and 6 Ba at 3.50 Å"}, "lowest_mixture_of_other_formulas": [{"formula": "BaIr", "space_group": "P6_3/mmc", "share_of_atoms": 0.667, "formation_energy_eV_per_atom": -0.313, "structure_is_by_analogy": true}, {"formula": "Ir", "share_of_atoms": 0.333}], "energy_above_that_mixture_meV_per_atom": 45}, "notes_on_the_results": {"notes": ["The crystal lies 198 meV per atom above another structure of this formula, one built by analogy with a form of BaIrP, in space group P4_332. That structure has a formation energy of −0.362 eV per atom and 25.5 Å³ per atom, and is listed with 12 atoms in its primitive cell. On its own mesh of k-points, that structure's gap is zero in r²SCAN.", "The relaxed crystal is itself among the listed phases, one from Alexandria.", "A rougher run with a net moment of 1 μB held in the primitive cell lay 5.4 meV per atom lower, so a state with moments probably lies lower. In the run that had moments, the largest on an atom was 0.46 μB.", "This is the lowest state found from 11 collinear starts. The list's distances and energies, per Ir, are from rougher runs with fewer k-points, on the structure relaxed from parallel spins. With the two compared states relaxed and with the full k-points, this state lies 18.1 meV per Ir below parallel spins. The list leaves out the state without moments, which lies at +8.0.", "In its magnetic order, a distortion strains the crystal by up to 2.6% and shifts atoms by up to 0.08 Å, which is averaged out in the structure that is given."]}, "run_times": {"relaxation_and_ground_state": ["The learned potential PET-MAD, first guess at the structure, which DFT may not use (3 atoms): 10 s on 4 vCPUs (Intel Xeon).", "r²SCAN single point, 21 runs: from 5 s (6 atoms, 324 k-points, spin-polarised, light settings) to 2.1 min (6 atoms, 1,664 k-points, spin-polarised) on 4 vCPUs, summing to 6.9 min.", "r²SCAN relaxation, 2 runs (spin-polarised, 4 steps): 17 s (3 atoms, 648 k-points) and 33 s (6 atoms, 240 k-points) on 4 vCPUs.", "r²SCAN relaxation, 2 runs (spin-polarised): 19 s (3 atoms, 3,328 k-points, 4 steps) and 2.2 min (6 atoms, 1,664 k-points, 14 steps) on 16 vCPUs.", "r²SCAN relaxation (6 atoms, 1,664 k-points, spin-polarised, 14 steps): 12 s on one H100 GPU.", "r²SCAN single point with band energies (3 atoms, 576 k-points, bands at 422 k-points): 13 s on 4 vCPUs (Intel Xeon 6975P-C).", "r²SCAN single point with density of states (3 atoms, 2,160 k-points): 48 s on 4 vCPUs (Intel Xeon Platinum 8124M).", "r²SCAN+SOC single point with density of states (3 atoms, 2,160 k-points): 33 s on 4 vCPUs (Intel Xeon 6975P-C).", "Together these used 78 vCPU-minutes and 12 s of an H100."]}}